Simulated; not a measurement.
{"material": "amorphous Ge₂₄S₅₀Te₂₆", "nominal_atomic_percent": {"Ge": 24.0, "S": 50.0, "Te": 26.0}, "how_its_cells_were_made": "A learned potential (a NEP) cooled 6 melts of about 100 atoms (starting temperature 1200 K) at 0.7 K/ps, under 0.3 GPa, and another, PET-MAD, annealed them. VASP, in r²SCAN+rVV10 without spin, then relaxed each glass's atoms and volume at 0 K. The melts were cooled under a load, which was chosen to bring six trial glasses near their measured densities. So fast a quench leaves more disorder than a real glass has, and the composition may really crystallise or unmix.", "cell": "Number 5 of 6. One cell's values scatter about the glass's.", "atoms_in_the_cell": {"Ge": 24, "S": 50, "Te": 26}, "structure": {"method": "A learned potential's quench, last relaxed in r²SCAN+rVV10 by our DFT code.", "cubic_cell_side_angstrom": 14.596, "positions_angstrom": {"Ge": [[4.22, 8.85, 1.78], [9.69, 10.49, 2.2], [9.05, 5.95, 11.86], [14.07, 8.9, 4.11], [4.28, 1.28, 8.44], [2.31, 11.15, 11.24], [11.4, 2.55, 6.71], [3.97, 8.76, 12.89], [3.18, 13.37, 9.55], [5.26, 9.89, 5.03], [8.12, 10.54, 5.38], [11.77, 14.13, 12.01], [9.31, 4.53, 7.0], [9.37, 12.6, 14.04], [13.47, 11.05, 6.72], [10.21, 1.42, 0.06], [12.62, 14.17, 5.61], [5.88, 3.63, 7.56], [11.66, 8.48, 1.61], [8.49, 10.62, 8.82], [6.38, 7.59, 13.87], [0.36, 12.26, 3.94], [8.31, 7.23, 9.28], [8.98, 12.84, 10.67]], "S": [[10.94, 4.37, 5.47], [10.07, 7.53, 10.61], [13.49, 2.11, 7.4], [12.12, 1.18, 13.47], [6.29, 8.04, 1.46], [11.84, 10.71, 1.65], [4.15, 2.52, 6.61], [2.81, 7.37, 2.65], [11.37, 12.2, 13.08], [6.04, 2.3, 9.37], [0.61, 10.36, 2.8], [9.09, 11.84, 3.84], [6.1, 9.42, 12.62], [7.32, 5.61, 10.45], [10.27, 3.2, 8.53], [0.89, 11.82, 6.05], [2.64, 8.96, 11.14], [7.82, 13.14, 12.55], [4.48, 10.65, 3.06], [1.52, 11.92, 9.29], [12.91, 13.22, 3.63], [3.61, 8.96, 6.1], [9.67, 10.3, 6.97], [11.5, 7.82, 14.09], [8.32, 6.54, 13.9], [1.51, 14.0, 3.09], [3.09, 9.77, 0.07], [12.39, 10.06, 5.05], [9.55, 14.11, 1.06], [2.61, 0.93, 9.91], [14.25, 1.11, 5.76], [4.21, 12.33, 11.25], [10.33, 14.59, 10.38], [6.97, 9.0, 9.05], [7.12, 8.66, 4.74], [13.66, 13.99, 10.87], [13.25, 7.38, 2.67], [7.54, 12.64, 8.99], [7.57, 3.44, 6.12], [13.62, 9.69, 8.51], [4.48, 13.75, 7.8], [9.94, 10.84, 10.5], [0.96, 11.62, 12.95], [12.32, 12.84, 7.37], [8.91, 6.7, 7.19], [10.7, 0.73, 5.62], [9.68, 8.31, 2.65], [8.44, 10.82, 0.37], [6.28, 11.64, 6.02], [4.42, 6.61, 13.3]], "Te": [[13.59, 6.01, 11.31], [4.56, 0.75, 12.87], [3.76, 14.15, 3.94], [5.15, 6.12, 7.75], [10.66, 4.02, 12.29], [8.26, 2.41, 2.97], [10.82, 2.91, 2.09], [13.61, 8.77, 13.44], [3.17, 5.67, 9.55], [0.47, 7.23, 5.91], [8.46, 2.44, 13.05], [5.89, 1.31, 0.64], [4.24, 3.41, 12.46], [12.93, 7.59, 7.54], [14.16, 2.43, 1.19], [0.74, 13.98, 12.59], [5.45, 13.46, 1.91], [14.47, 3.62, 10.35], [0.49, 6.47, 13.63], [3.97, 6.76, 4.73], [4.93, 4.01, 3.69], [1.55, 2.93, 13.7], [1.21, 3.54, 3.01], [7.13, 4.86, 2.33], [3.32, 3.71, 1.15], [1.25, 4.3, 8.08]]}}, "density": {"method": "The volume that VASP's r²SCAN+rVV10 gave after the learned potential's quench.", "known_error": "It was about 4% under the measured density in 32 chalcogenide glasses and films.", "g_per_cm3": 3.56}, "thermal_conductivity": {"method": "Calculated by the harmonic theory of Allen and Feldman, in r²SCAN+rVV10 without spin, by our plane-wave PAW DFT code. That relaxed the cell's atoms again at its volume, to 0.003 eV/Å, and found its force constants by perturbation theory, at 300 eV and Γ. They were interpolated to 4×4×4 wavevectors. The long-ranged forces of the Born charges are left out in this cell, where the filled and empty levels at that k-point, which may be a defect's, lie within 0.5 eV, and the levels there are smeared by 0.05 eV. A mode's diffusivity sums its couplings to the others by the heat flux, and we gave that sum's delta function a Gaussian's standard deviation of 0.51 meV, which is four spacings of the lower half of the modes. The modes have Bose–Einstein statistics, and the structure is frozen at every temperature. Anharmonicity, the long free paths of sound waves, any electrons' heat and a film's interfaces are left out.", "known_error": "It usually reads low, and it failed its check on changes. For about 35 chalcogenide glasses and films at room temperature, it gave a median of about 0.75 of the measured value, and 0.6 to 1.15 for eight in ten. Most bulk selenides read about 0.7, as did Ge₂Sb₂Te₅, the best-measured film, while one laboratory's films and two Te-rich glasses mostly read high. It followed the changes among bulk Ge–Ga–Se glasses, but among like tellurides it did worse than assuming none. Other temperatures are unchecked, and many such glasses soften or crystallise below 600 K.", "at_300_k_w_per_m_k": 0.142, "along_x_y_and_z_at_300_k_w_per_m_k": [0.119, 0.141, 0.166], "by_temperature_w_per_m_k": {"100 K": 0.124, "150 K": 0.133, "200 K": 0.138, "250 K": 0.141, "300 K": 0.142, "400 K": 0.144, "500 K": 0.145, "600 K": 0.145}}, "run_times": ["r²SCAN+rVV10 relaxation, perturbation theory and Allen–Feldman sums in our DFT code (100 atoms): 796 s on 16 vCPUs (AMD EPYC)."]}